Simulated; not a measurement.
{"formula": "Hf2MoGa5", "space_group": "I4/mmm", "property": "electric field gradients and quadrupole couplings", "method": {"name": "r²SCAN", "program": "dft", "known_error": "In our tests on 74 crystals, 83 quadrupole couplings of various elements lay typically 10% from the measured ones, and within 25% four times in five, though small ones can be far off."}, "notes": ["The gradients are for atoms at rest. Vzz is the tensor's principal value of largest size. A coupling is the size of eQVzz/h, for the isotope's tabulated quadrupole moment Q (Stone, IAEA, INDC(NDS)-0833, 2021). A site's number counts its element's sites in the structure's order.", "Spin–orbit coupling is left out, which can move the gradients at and beside Hf. In our tests it moved some heavy elements' by next to nothing, and Bi's in Bi₂Se₃ by over half."], "caution": "Some of these results are doubtful; see the notes after them.", "values": {"sites": {"Hf": {"Vzz_1e21_V_per_m2": -18.6, "asymmetry": 0.02, "isotope": "177Hf", "quadrupole_coupling_size_MHz": 1517, "highest_NQR_line_MHz": 325}, "Mo": {"Vzz_1e21_V_per_m2": 7.18, "asymmetry": 0.0, "isotope": "95Mo", "quadrupole_coupling_size_MHz": 3.82, "highest_NQR_line_MHz": 1.15}, "Ga1": {"Vzz_1e21_V_per_m2": 8.12, "asymmetry": 0.0, "Vzz_axis": "along c", "isotope": "69Ga", "quadrupole_coupling_size_MHz": 33.6, "highest_NQR_line_MHz": 16.8}, "Ga2": {"Vzz_1e21_V_per_m2": -8.29, "asymmetry": 0.94, "Vzz_axis": "at 24° to its shortest bond (to Mo)", "isotope": "69Ga", "quadrupole_coupling_size_MHz": 34.3, "highest_NQR_line_MHz": 19.5}}}, "structure": {"cell": {"a": 5.718, "c": 8.106}, "sites": [["Hf", "4c", 0, 0.5, 0], ["Mo", "2a", 0, 0, 0], ["Ga", "2b", 0, 0, 0.5], ["Ga", "8f", 0.25, 0.25, 0.25]], "relaxed_in": "r²SCAN", "starting_structure": "a calculated one from the Alexandria database"}, "ground_state": {"method": "r²SCAN", "program": "dft", "energy_above_hull_meV_per_atom": 92, "magnetic_order": "none"}, "notes_on_the_results": {"notes": ["By Löwdin's projections, Ga1's p orbital along the axis of Vzz holds 0.56 electrons, and the two across it 0.75 each on average; Ga2's p orbital along the axis of Vzz holds 0.86 electrons, and the two across it 0.68 each on average. These counts move charge from anions to cations, so they compare only between sites with like neighbours, and to about 0.03 electron. In our tests an imbalance of under 0.2 electron followed the gradient poorly.", "At Hf and Mo, a coarser mesh of k-points may change the gradient by up to a quarter, or by 0.04 × 10²¹ V/m² where it is small.", "Where the asymmetry is near 1, Vzz's sign and axis say little."]}, "run_times": {"this_property": ["r²SCAN single point with electric field gradients (8 atoms, 14×14×14 k-mesh): 18 s on 16 vCPUs (AMD EPYC).", "r²SCAN single point with electric field gradients (8 atoms, 11×11×11 k-mesh): 28 s on 4 vCPUs (AMD EPYC).", "r²SCAN single point (8 atoms, 9×9×9 k-mesh): 19 s on 4 vCPUs (AMD EPYC).", "Together these used 7.9 vCPU-minutes."]}}